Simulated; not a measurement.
{"formula": "CN", "space_group": "Pnnm", "property": "infrared spectrum", "method": {"name": "r²SCAN, from the harmonic vibrations at Γ and the Born charges", "program": "dft", "known_error": "In our tests of r²SCAN on 200 measured infrared and Raman lines of 41 crystals, half of the frequencies were within 1.6% and nine in ten within 7%, soft ones worst, but no intensity was compared with a measurement."}, "notes": ["Only a few kinds of bond are examined in naming a mode's motion, so it may also stretch others.", "The lines are at their harmonic, transverse frequencies. Stability away from Γ wasn't calculated. Intensities are areas, averaged over directions and for a mole of the formula as it's written. A relative one has the largest as 100, and is null where symmetry forbids the line. Brackets give the direction of the field that is absorbed. Only the main shares of the kinetic energy are given.", "The remaining notes are on the crystal's structure and ground state.", "The gap in r²SCAN is typically 20 to 30% too narrow, by our tests."], "caution": "Some of these results are doubtful; see the notes after them.", "structure": {"cell": {"a": 3.933, "b": 5.293, "c": 2.363}, "sites": [["C", "4g", 0.0493, 0.1458, 0], ["N", "4g", 0.2572, 0.6917, 0]], "relaxed_in": "r²SCAN", "starting_structure": "a calculated one from the Materials Cloud three-dimensional crystals database, as copied in the data set Massive Atomic Diversity"}, "values": {"infrared_active_lines": 7, "strongest_line_cm-1": 1289, "its_intensity_km_per_mol": 398, "total_intensity_km_per_mol": 1160, "highest_polar_longitudinal_frequency_cm-1": 1413, "lines": [{"frequency_cm-1": 298, "symmetry": "Ag", "relative_intensity": null, "raman_active": true, "kinetic_energy": "N 79%, C 21%"}, {"frequency_cm-1": 440, "symmetry": "B2g", "relative_intensity": null, "raman_active": true, "kinetic_energy": "N 64%, C 36%"}, {"frequency_cm-1": 440, "symmetry": "B3u (∥ a)", "relative_intensity": 4, "raman_active": false, "kinetic_energy": "N 91%"}, {"frequency_cm-1": 561, "symmetry": "B1g", "relative_intensity": null, "raman_active": true, "kinetic_energy": "N 83%, C 17%"}, {"frequency_cm-1": 631, "symmetry": "Au", "relative_intensity": null, "raman_active": false, "kinetic_energy": "C 57%, N 43%"}, {"frequency_cm-1": 712, "symmetry": "Ag", "relative_intensity": null, "raman_active": true, "kinetic_energy": "N 67%, C 33%"}, {"frequency_cm-1": 761, "symmetry": "B2u (∥ b)", "relative_intensity": 28, "raman_active": false, "kinetic_energy": "N 67%, C 33%"}, {"frequency_cm-1": 762, "symmetry": "B3g", "relative_intensity": null, "raman_active": true, "kinetic_energy": "N 53%, C 47%"}, {"frequency_cm-1": 830, "symmetry": "B3u (∥ a)", "relative_intensity": 33, "raman_active": false, "kinetic_energy": "C 96%"}, {"frequency_cm-1": 914, "symmetry": "B2u (∥ b)", "relative_intensity": 27, "raman_active": false, "kinetic_energy": "C 78%, N 22%", "motion": "stretches C–N"}, {"frequency_cm-1": 934, "symmetry": "B1g", "relative_intensity": null, "raman_active": true, "kinetic_energy": "N 50%, C 50%"}, {"frequency_cm-1": 990, "symmetry": "Ag", "relative_intensity": null, "raman_active": true, "kinetic_energy": "C 89%"}, {"frequency_cm-1": 1066, "symmetry": "B1g", "relative_intensity": null, "raman_active": true, "kinetic_energy": "C 81%, N 19%", "motion": "stretches C–N"}, {"frequency_cm-1": 1216, "symmetry": "Au", "relative_intensity": null, "raman_active": false, "kinetic_energy": "N 57%, C 43%", "motion": "stretches C–N"}, {"frequency_cm-1": 1219, "symmetry": "B3g", "relative_intensity": null, "raman_active": true, "kinetic_energy": "C 53%, N 47%", "motion": "stretches C–N"}, {"frequency_cm-1": 1280, "symmetry": "Ag", "relative_intensity": null, "raman_active": true, "kinetic_energy": "C 57%, N 43%", "motion": "stretches C–N"}, {"frequency_cm-1": 1289, "symmetry": "B3u (∥ a)", "relative_intensity": 100, "raman_active": false, "kinetic_energy": "N 51%, C 49%", "motion": "stretches C–N"}, {"frequency_cm-1": 1301, "symmetry": "B1u (∥ c)", "relative_intensity": 87, "raman_active": false, "kinetic_energy": "C 54%, N 46%", "motion": "stretches C–N"}, {"frequency_cm-1": 1340, "symmetry": "B2g", "relative_intensity": null, "raman_active": true, "kinetic_energy": "C 64%, N 36%", "motion": "stretches C–N"}, {"frequency_cm-1": 1348, "symmetry": "B2u (∥ b)", "relative_intensity": 12, "raman_active": false, "kinetic_energy": "N 57%, C 43%", "motion": "stretches C–N"}, {"frequency_cm-1": 1351, "symmetry": "B1g", "relative_intensity": null, "raman_active": true, "kinetic_energy": "C 53%, N 47%"}]}, "ground_state": {"method": "r²SCAN", "program": "dft", "energy_above_hull_meV_per_atom": 405, "magnetic_order": "none"}, "notes_on_the_results": {"notes": ["By symmetry, the optical modes are 4Ag + 4B1g + 2B2g + 2B3g, seen in Raman spectra alone; B1u + 3B2u + 3B3u, seen in infrared spectra alone; and 2Au, seen in neither.", "The second strongest line, at 1301 cm⁻¹, is 87% as strong as the strongest, so a small error could make them change places.", "The Born charges, as means over directions and each element's atoms, are 1.54 for C and −1.54 for N. A line's dipole needn't follow from the mean Born charges, since their principal values run from 0.96 to 2.15 for C and from −1.97 to −1.15 for N."]}, "run_times": {"this_property": ["r²SCAN DFPT Γ-point phonons, permittivity and Born charges with their ground state (8 atoms, 168 k-points, further k-points of its own for the field's response): 9 s on 16 vCPUs (AMD EPYC)."]}}